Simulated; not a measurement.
{"formula": "FeCuAl2", "space_group": "P4/mmm", "property": "orbital make-up of the electronic states", "method": {"name": "r²SCAN, with Löwdin's projections of the states", "program": "our DFT code", "known_error": "In our tests on 61 crystals, our DFT code and VASP agreed within 0.05 eV on a centre and 1 point on a share nine times in ten, but another choice of orbitals often changes a share by 10 to 60% of itself, and typically moves a centre by 0.1 eV, or by 0.3 for an early metal's d and 0.7 for a metal's p."}, "notes": ["Our DFT code projects the states on free atoms' orbitals, made orthogonal by Löwdin's method, and our own script averages over energy, so counts and shares are approximate.", "A shell's centre is the mean energy of the middle 80% of its filled states, over all its element's atoms, and its marks are the means around their 10% and 90% points. Its count includes its share of the bonds, so a formally empty shell has one too.", "Energies are from the Fermi level, and states are counted down to −12 eV, or −17 for Al 3p. A shell may have gaps between its marks, so its centre is a mean and needn't be a level. Weight in a distant band can pull a mark far out, and the centre too.", "Densities of states are of both spins, and are converged to about 5%, except beside narrow peaks and in dips. Those at the Fermi level are averaged over about 0.1 eV, so beside a steep edge they take in its tail.", "The rest of the states lies in shells that aren't named, such as most elements' outer s, or in no orbital, as between the atoms. Most metals' empty p shells aren't projected on, so their neighbours' counts and shares take in part of that weight.", "The remaining notes are on the crystal's structure and ground state.", "r²SCAN can give a metal moments that are too large, or that the real one lacks, and can choose the wrong order."], "structure": {"cell": {"a": 4.081, "c": 3.012}, "sites": [["Fe", "1a", 0, 0, 0], ["Cu", "1c", 0.5, 0.5, 0], ["Al", "2e", 0, 0.5, 0.5]], "relaxed_in": "r²SCAN", "starting_structure": "a calculated one from the Alexandria database"}, "values": {"filled_shells": {"Fe 3d": {"electrons_per_atom": 7.0, "centre_eV": -2.11, "lower_mark_eV": -4.1, "upper_mark_eV": -0.8}, "Cu 3d": {"electrons_per_atom": 9.7, "centre_eV": -4.26, "lower_mark_eV": -5.3, "upper_mark_eV": -2.9}, "Al 3p": {"electrons_per_atom": 2.5, "centre_eV": -4.39, "lower_mark_eV": -8.5, "upper_mark_eV": -1.2}}, "states_at_the_fermi_level_per_eV_per_atom": 0.44, "mean_states_per_eV_per_atom_in_ranges_from_the_fermi_level": {"−1.5 to 0 eV": 0.63, "−0.3 to 0 eV": 0.49, "0 to 0.3 eV": 0.39, "0 to 1.5 eV": 0.35}, "shares_at_the_fermi_level_percent": {"Fe 3d": 52, "Al 3p": 28, "Cu 3d": 4, "the rest": 16}, "states_at_the_fermi_level_per_eV_per_atom_of_its_element": {"Fe 3d": 0.91, "Cu 3d": 0.07, "Al 3p": 0.24}}, "ground_state": {"method": "r²SCAN", "program": "our DFT code", "energy_above_hull_meV_per_atom": 0, "magnetic_order": "antiferromagnetic"}, "notes_on_the_results": {"notes": ["Within 1.5 eV of the Fermi level the density of states, per eV and atom and averaged over about 0.1 eV, is highest (1.51) at −1.10 eV. It stays above half of that from −1.78 to −0.93 eV, which reaches beyond those 1.5 eV. Within 1.5 eV of the Fermi level it is lowest (0.13) at −0.70 eV."]}, "run_times": {"this_property": ["Our DFT code, r²SCAN single point with density of states (8 atoms, 9×9×9 k-mesh, 16×16×16 k-mesh for the density of states, spin-polarised): 24 s on 16 vCPUs (Intel Xeon)."]}}